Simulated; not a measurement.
{"formula": "Nb4GaSi", "space_group": "P4/mcc", "property": "plasma frequency and Fermi velocity", "method": {"name": "r²SCAN", "program": "The DFT code and BoltzTraP2 26.3.1", "known_error": "In our tests on 28 metals, its plasma frequencies missed the measured ones by 13% in the median and were mostly too high, most of all in the magnets Fe and FeSn, at 1.7 and 2.6 times the measured."}, "notes": ["BoltzTraP2 interpolated the bands from 648 irreducible k-points. The sums over the Fermi surface are at 300 K, without spin–orbit coupling. The plasma frequency is Drude's, unscreened. All electrons are taken to have one mean free path λ, which isn't calculated. Correlations that make electrons heavier are left out."], "structure": {"cell": {"a": 6.231, "c": 5.15}, "sites": [["Nb", "8m", 0.1654, 0.3472, 0], ["Ga", "2a", 0, 0, 0.25], ["Si", "2c", 0.5, 0.5, 0.25]], "relaxed_in": "r²SCAN", "starting_structure": "a calculated one from the Alexandria database"}, "values": {"plasma_frequency_eV": 3.46, "rms_fermi_velocity_1e5_m_per_s": 3.42, "resistivity_times_mean_free_path_1e-16_ohm_m2": 15.0, "lowest_plasma_frequency_eV": 2.95, "highest_plasma_frequency_eV": 4.29, "resistivity_times_mean_free_path_along_best_axis_1e-16_ohm_m2": 9.84, "resistivity_times_mean_free_path_along_worst_axis_1e-16_ohm_m2": 20.2}, "ground_state": {"method": "r²SCAN", "program": "dft", "energy_above_hull_meV_per_atom": 41, "magnetic_order": "none"}, "notes_on_the_results": {"notes": ["The plasma frequency is 2.95 eV in the ab plane and 4.29 along c, with a root mean square of 3.46. On their own k-mesh, these sums have 0.65 states per eV and atom at the Fermi level.", "The resistivity times λ is 20.2 × 10⁻¹⁶ Ω m² in the ab plane and 9.84 along c, with a harmonic mean of 15.0."]}, "run_times": {"this_property": ["r²SCAN single point with band energies (12 atoms, 250 k-points, bands at 48 k-points): 17 s on 4 vCPUs (AMD EPYC).", "r²SCAN single point with band energies, 6 runs (12 atoms, 250 k-points): from 10 s (bands at 115 k-points) to 17 s (bands at 648 k-points) on 16 vCPUs (AMD EPYC), summing to 84 s.", "BoltzTraP2, band interpolation and Boltzmann transport, 4 runs (12 atoms): from 4 s (7 bands, 48 irreducible k-points) to 7 s (6 bands, 648 irreducible k-points) on 4 vCPUs (AMD EPYC), summing to 21 s.", "Together these used 25 vCPU-minutes."]}}